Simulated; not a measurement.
{"formula": "Y7Mg2Co2", "space_group": "Imm2", "property": "magnetic moments under pressure", "method": {"name": "r²SCAN, from cells of slightly less and more volume with the shape and atoms relaxed, at 0 K", "program": "dft", "known_error": "In our tests of r²SCAN on three strongly magnetic metals, the net moment's fall with pressure was within 12% of the measured one in two of them, but three times too small in YFe₂, and in 29 crystals whose d ln m/d ln V was 1 or more, another meta-GGA found no magnetic order in half, and typically differed by a factor of two in the rest."}, "notes": ["The remaining notes are on the crystal's structure and ground state.", "r²SCAN puts the magnetic metals Cr, Fe and Co too low in energy beside many of their compounds, so one that has been made can seem unstable, most of all where that element is among its competing phases.", "r²SCAN can give a metal moments that are too large, or that the real one lacks, and can choose the wrong order."], "structure": {"cell": {"a": 3.578, "b": 17.261, "c": 9.778}, "sites": [["Y", "2a", 0, 0, 0], ["Y", "4d", 0, 0.1446, 0.4398], ["Y", "4d", 0, 0.3162, 0.6245], ["Y", "4d", 0, 0.3511, 0.2732], ["Mg", "2a", 0, 0, 0.6495], ["Mg", "2b", 0, 0.5, 0.786], ["Co", "4d", 0, 0.239, 0.9143]], "relaxed_in": "r²SCAN", "starting_structure": "a calculated one from the Alexandria database"}, "values": {"log_moment_slope_with_log_volume": 1.65, "hydrostatic_bulk_modulus_GPa": 43.7}, "ground_state": {"method": "r²SCAN", "program": "dft", "energy_above_hull_meV_per_atom": 81, "magnetic_order": "antiferromagnetic"}, "notes_on_the_results": {"notes": ["With 2% less and more volume (steps of 0.02 in ln V), and the shape and atoms relaxed, in the same magnetic order, the pressure changes by +0.90 and −0.84 GPa, which is a bulk modulus of 43.7 GPa. Each 1% of volume changes a by 0.32%, b by 0.30% and c by 0.39%.", "The integral of the spin density's size, which is 0.49 μB per atom, changes by −3.41% when squeezed and by +3.17% when stretched, so d ln m/d ln V is 1.65."]}, "run_times": {"this_property": ["r²SCAN relaxation in a fixed cell, 7 runs (22 atoms, 192 k-points, spin-polarised): from 5.0 min (3 steps) to 11 min (4 steps) on 16 vCPUs, summing to 60 min."]}}